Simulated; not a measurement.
{"formula": "Ti3GeC2", "space_group": "P6_3/mmc", "property": "the elastic constants, and the bulk, shear and Young's moduli", "method": {"name": "small strains, starting from the crystal as relaxed in PBE", "program": "our DFT code", "run_in": "PBE", "as_run": ["Our DFT code strained the relaxed crystal, in PBE."], "in_general": "The cell is strained slightly along each independent direction, its atoms are relaxed, and the elastic constants are read from the stresses, in the ground state's own method and magnetic order. The moduli are Hill's means for a dense polycrystal at 0 K. They say how a perfect crystal gives at first, and nothing of when it yields or breaks. Our DFT code, VASP or ABINIT gives the forces and stresses, and our own scripts fit the constants to them. Outside our DFT code they also relax the atoms, and they correct VASP's stress for its cutoff."}, "notes": ["Our DFT code strained the relaxed crystal, in PBE."], "structure": {"cell": {"a": 3.096, "c": 17.899}, "sites": [["Ti", "2a", 0, 0, 0], ["Ti", "4f", "1/3", "2/3", 0.1321], ["Ge", "2b", 0, 0, 0.25], ["C", "4f", "1/3", "2/3", 0.5716]], "relaxed_in": "PBE", "starting_structure": "a calculated one from the Materials Project"}, "values": {"bulk_modulus_in_GPa": 175, "shear_modulus_in_GPa": 129, "Young's_modulus_in_GPa": 310}, "notes_on_the_results": {"notes": ["Elastic constants in GPa (atoms relaxed under strains of about 2%, x along a and y in the plane of a and b): C₁₁ = 354, C₁₂ = 92.1, C₁₃ = 91.0, C₃₃ = 324, C₄₄ = 130.", "A polycrystal, by Hill's mean: bulk modulus 175 GPa, shear modulus 129 GPa, Young's modulus 310 GPa, Poisson's ratio 0.21."]}, "run_times": {"this_calculation": ["Our DFT code, PBE relaxation in a fixed cell for the elastic constants, 4 runs (12 atoms, 1,936 k-points): from 16 s (5 steps) to 3.4 min (6 steps) on 16 vCPUs, summing to 6.5 min."]}}